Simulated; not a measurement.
{"formula": "Y3ScC2", "space_group": "C2/m", "property": "relaxed structure and formation energy", "method": {"name": "r²SCAN+rVV10", "program": "dft", "known_error": "On layered crystals in our tests, it missed measured formation enthalpies by 0.08 eV per atom and volumes by 1.9% on average. Its competing phases and elements may have used any of our builds. Put on one zero, their energies agreed within 0.13 meV per atom in nine of ten, but about one magnetic run in fifty ended in another state."}, "notes": ["A learned potential took the relaxation's first steps, and DFT finished it. No distortion of lower symmetry was looked for, except any that an order of spins or orbitals brings, so the crystal may be unstable against one.", "The hull is built from a list of measured and predicted phases of these elements, in the same method. Most of those were relaxed by a learned potential and then loosely by DFT, which in a few left the potential's cell as it was.", "In our tests the cohesive energies of 22 transition metals missed by 0.4 eV per atom on average, and a compound carries its elements' errors in proportion.", "The states at the Fermi level are averaged over about 0.1 eV.", "A label such as Y1 counts that element's sites, in the structure's order.", "Our list of phases has no other structure of this formula, so none was compared.", "r²SCAN+rVV10 can give a metal moments that are too large, or that the real one lacks, and can choose the wrong order."], "caution": "Some of these results are doubtful; see the notes after them.", "values": {"formation_energy_eV_per_atom": -0.445, "energy_above_hull_meV_per_atom": 23, "cohesive_energy_eV_per_atom": 5.89, "band_gap_eV": 0.0, "states_at_fermi_level_per_eV_per_atom": 0.41, "unenhanced_sommerfeld_coefficient_mJ_per_K2_per_mol_of_atoms": 0.96, "density_g_per_cm3": 4.29, "volume_Å3_per_atom": 21.66, "magnetic_order": "ferromagnetic", "kind_of_order_is_decided_in_this_method": false, "net_moment_μB_per_formula_unit": 0.57, "dimensions_of_bonding": 2, "is_polar": false, "nearest_neighbours_Å": {"Sc–C": 2.3, "Y–C": 2.43}, "neighbours": {"Y1": "3 C (2 at 2.44 and 1 at 2.55 Å), 7 Y at 3.37 to 3.58 Å and 2 Sc at 3.48 Å", "Y2": "3 C (1 at 2.43 and 2 at 2.51 Å), 3 Sc (1 at 3.28 and 2 at 3.53 Å) and 6 Y (2 at 3.36, 2 at 3.54 and 2 at 3.57 Å)", "Y3": "3 C (1 at 2.44 and 2 at 2.45 Å), 2 Sc at 3.25 Å and 7 Y at 3.37 to 3.58 Å", "Sc": "3 C (1 at 2.30 and 2 at 2.32 Å), 7 Y at 3.25 to 3.53 Å and 2 Sc at 3.54 Å", "C1": "2 Sc at 2.32 Å and 4 Y (1 at 2.43, 1 at 2.44 and 2 at 2.51 Å) [CSc₂Y₄ octahedron, angles 85 to 100°]", "C2": "1 Sc at 2.30 Å and 5 Y (2 at 2.44, 2 at 2.45 and 1 at 2.55 Å) [CScY₅ octahedron, angles 86 to 94°]"}, "lowest_mixture_of_other_formulas": [{"formula": "Y2C", "space_group": "R-3m", "share_of_atoms": 0.75, "formation_energy_eV_per_atom": -0.428, "structure_is_from": "the Materials Project"}, {"formula": "Sc2C", "space_group": "R-3m", "share_of_atoms": 0.25, "formation_energy_eV_per_atom": -0.588, "structure_is_by_analogy": true}], "energy_above_that_mixture_meV_per_atom": 23}, "structure": {"cell": {"a": 15.675, "b": 3.544, "c": 12.248, "beta": 130.19}, "sites": [["Y", "4i", 0.1351, 0, 0.4512], ["Y", "4i", 0.1379, 0, 0.9465], ["Y", "4i", 0.3624, 0, 0.8006], ["Sc", "4i", 0.3486, 0, 0.2911], ["C", "4i", 0.2452, 0, 0.8671], ["C", "4i", 0.2522, 0, 0.3744]], "relaxed_in": "r²SCAN+rVV10", "before_relaxation": {"source": "a calculated one from the Alexandria database", "space_group": "C2/m", "cell": {"a": 15.714, "b": 3.553, "c": 12.266, "beta": 129.83}, "sites": [["Y", "4i", 0.1359, 0, 0.4522], ["Y", "4i", 0.1379, 0, 0.9468], ["Y", "4i", 0.363, 0, 0.8005], ["Sc", "4i", 0.3468, 0, 0.2887], ["C", "4i", 0.2463, 0, 0.8681], ["C", "4i", 0.2519, 0, 0.3741]]}}, "notes_on_the_results": {"notes": ["A rougher run with slight opposed spins ended close enough in energy to parallel spins that those may not be the lowest, so the kind of order isn't decided.", "Through its 3 C, Y1 shares edges with 3 Y, and corners with 6 Y (Y–C–Y 92 to 179°) and 3 Sc. Through its 3 C, Y2 shares edges with 2 Y and 1 Sc, and corners with 5 Y (Y–C–Y 90 to 177°) and 4 Sc. Through its 3 C, Y3 shares edges with 1 Y and 2 Sc, and corners with 9 Y (Y–C–Y 92 to 179°). Through its 3 C, Sc shares edges with 3 Y, and corners with 7 Y and 2 Sc (Sc–C–Sc 100°).", "The strongest bonds, judged by their lengths, form layers, and the shortest contact between those is Y–Y at 3.88 Å.", "The formation energy is relative to hcp Y (ferromagnetic in r²SCAN+rVV10, unlike the real metal; the moments lower that metal by about 40 meV per Y atom), hcp Sc (ferromagnetic in r²SCAN+rVV10, unlike the real metal; the moments lower that metal by about 40 meV per Sc atom) and graphite.", "The relaxed crystal is itself among the listed phases, one from Alexandria."]}, "run_times": {"relaxation_and_ground_state": ["The learned potential PET-MAD, first guess at the structure, which DFT may not use (12 atoms): 16 s on 4 vCPUs (AMD EPYC).", "r²SCAN+rVV10 single point (12 atoms, 48 k-points, spin-polarised): 27 s on 4 vCPUs (AMD EPYC).", "r²SCAN+rVV10 single point, 12 runs: from 7 s (12 atoms, 225 k-points, light settings) to 2.2 min (24 atoms, 144 k-points, spin-polarised, light settings) on 16 vCPUs (AMD EPYC), summing to 8.3 min.", "r²SCAN+rVV10 relaxation, 2 runs (12 atoms, 144 k-points): 13 s (5 steps) and 22 s (spin-polarised, 6 steps) on 16 vCPUs (AMD EPYC).", "r²SCAN+rVV10 single point with band energies (12 atoms, 400 k-points, bands at 270 k-points, spin-polarised): 52 s on 16 vCPUs (AMD EPYC).", "Together these used 2.7 vCPU-hours."]}}